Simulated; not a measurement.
{"material": "amorphous SiO₂/largely crystalline HfO₂ with an oxide layer of 75% Pb and 25% Sr", "family": "dipole layers between amorphous silica and largely crystalline hafnia", "design": {"dopant": "Pb", "codopant": "Sr", "share": 25}, "added_cations_1e14_per_cm2": {"Pb": 5.44, "Sr": 1.81}, "method": "Learned potentials made this structure. NEP89 quenched the two films, and PET-MAD relaxed them, and then, with every mass set to 25 u, melted the middle of the stack at 5000 K, held it at 3200 K for 4.5 ps, cooled it to 1400 K in 9 ps and then to 100 K, and relaxed it. r²SCAN at 500 eV (PAW, Γ point, dipole correction) then relaxed it for up to 12 steps, towards 0.12 eV/Å. Atoms tagged 0 stayed where the potentials put them, and those tagged 2 moved as one body. The undoped stacks' and crystalline oxides' values were calculated beforehand in the DFT code, with the same PAW files. A threshold shift is the vacuum step of a blank, which is the same stack with a layer of HfO₂, less this stack's.", "check_against_measurements": "This method missed its check: for six elements, differences between mean shifts were 0.32 V off, where 0.25 was allowed and predicting no change gives 0.44. That supports a large change's direction, and not its size. The other quantities are unchecked. No measured shift was compared for Pb. Measured with Sr alone, in other stacks: the most negative of five caps of unknown dose (Kirsch et al., Applied Physics Letters, 2008), whose shifts were 0.25 to 0.6 V in size (Sivasubramani et al., VLSI Symposium 2007).", "limits": "There is no silicon channel, gate metal or fixed charge, and the layer was put at the interface by hand. The potentials have no explicit long-range electrostatics. PET-MAD's energies favour large dipoles more than r²SCAN's do, so it probably exaggerates differences between layers. The slab's free faces can set its gap. The melt's height is fixed by an assumed volume for each oxide, which the added thickness mostly repeats.", "note": "This is one small glass. Its step scatters from glass to glass by 0.6 to 1.2 V, depending on the layer, so only the mean of many is a prediction. A state's shares are as the DFT code divides it among the atoms, and another division would give other shares.", "zero_of_the_shifts": "The blank only adds HfO₂ to HfO₂, which should shift nothing, yet its vacuum step lies 0.26 ± 0.05 V from that of the stack with no layer, for an unknown cause. So the zero of these shifts is unsure by about that much, and those from the blank were mostly more negative than the measured ones.", "threshold_shift_of_all_cells_V": {"mean": -1.01, "standard_error": 0.082, "cells": 128, "mean_from_the_stack_with_no_layer": -0.745}, "r2SCAN": {"vacuum_step_hafnia_less_silica_eV": 0.918, "slab_gap_eV": 3.041, "highest_filled_state_shares": {"O": 0.81, "Si": 0.0, "Hf": 0.04, "Pb": 0.14, "Sr": 0.0}, "lowest_empty_state_shares": {"O": 0.64, "Si": 0.29, "Hf": 0.0, "Pb": 0.05, "Sr": 0.02}, "threshold_shift_V": -2.563, "largest_force_left_eV_per_angstrom": 0.104, "dopants": {"Pb": {"effective_coordination_number": 3.33, "oxygen_bond_angstrom": 2.333, "share_of_its_oxygens_on_Si": 0.4, "share_of_its_oxygens_on_Hf": 0.6}, "Sr": {"effective_coordination_number": 4.55, "oxygen_bond_angstrom": 2.501, "share_of_its_oxygens_on_Si": 0.7, "share_of_its_oxygens_on_Hf": 0.3}}, "Si_O_Si_bridges": 44, "oxygens_on_one_Si": 8, "O_O_bonds": 0}, "structure_from_the_learned_potentials": {"cell_angstrom": [10.5, 10.5, 30.0], "elements": "O O O O O O Si Si Si O O O Si O Si Si Si Si O O O O O Si O O O Si O O Si O O O Si O O O Si O O Si O O O O O Si Si O Si O O O O O Si O O Si O Si O Si Si Si O O Si O O O O Hf Hf O Hf Hf O O Hf O O O Hf O O O O O O O Hf O Hf O O O O O Hf Hf O O O Hf Hf Hf O Hf O Hf O O O Hf O Hf O O O O O Hf O O O O O Hf O O Hf O Hf O O O Hf O O Hf Hf O O Pb O Pb Sr O Pb Pb Sr O O O O Pb Pb O", "tags": "1100110000001101000110000111010110110110110000010000101110000101010101111222211212222121212221212122212221121111211212122121111222121111111122121111111111111111", "positions_angstrom": [[10.266, 6.65, 14.864], [3.165, 5.338, 10.934], [2.245, 6.961, 6.18], [9.739, 0.756, 5.393], [0.989, 10.045, 9.781], [6.155, 10.29, 10.699], [4.377, 3.445, 6.961], [8.325, 4.834, 6.742], [2.793, 5.748, 7.108], [3.972, 4.904, 6.329], [1.731, 2.239, 9.032], [9.006, 8.667, 5.721], [1.972, 0.446, 12.776], [2.837, 9.557, 12.644], [6.05, 4.673, 8.97], [7.284, 0.706, 11.446], [5.438, 9.182, 6.798], [8.047, 7.608, 6.518], [8.058, 1.578, 7.164], [1.985, 1.285, 11.388], [3.783, 7.864, 10.717], [2.16, 9.079, 7.931], [0.265, 2.458, 6.97], [9.608, 6.411, 8.753], [4.755, 3.789, 8.522], [6.857, 3.935, 10.142], [5.239, 8.263, 12.831], [9.595, 9.675, 13.053], [3.973, 8.956, 6.122], [7.814, 6.913, 13.672], [6.451, 1.424, 7.042], [6.583, 2.019, 12.172], [3.095, 4.15, 13.388], [10.213, 9.863, 7.6], [9.296, 7.462, 13.912], [8.622, 3.887, 12.094], [1.187, 9.284, 5.523], [5.503, 6.047, 9.718], [2.737, 3.016, 14.554], [9.506, 5.06, 7.854], [9.275, 6.11, 10.269], [2.516, 5.39, 12.499], [5.422, 9.258, 8.441], [1.712, 4.614, 7.58], [3.032, 2.526, 6.848], [6.487, 8.022, 6.391], [5.645, 2.652, 6.33], [3.88, 6.43, 9.953], [9.346, 2.083, 6.304], [3.34, 6.514, 8.421], [2.411, 8.58, 6.395], [6.914, 4.845, 7.588], [8.205, 10.245, 12.381], [8.411, 7.38, 8.127], [9.765, 8.156, 12.427], [9.28, 9.07, 14.564], [2.072, 0.822, 9.852], [0.404, 7.352, 8.524], [8.251, 6.157, 5.805], [1.647, 2.975, 7.602], [6.047, 0.08, 6.238], [3.706, 8.178, 12.364], [5.942, 1.275, 8.575], [7.586, 3.031, 11.27], [10.173, 9.781, 5.979], [5.206, 0.069, 9.372], [8.738, 3.546, 5.82], [3.644, 0.394, 9.613], [0.667, 8.96, 8.544], [1.396, 3.35, 15.391], [2.963, 6.88, 13.026], [3.128, 7.241, 18.452], [7.314, 1.484, 18.798], [2.026, 4.472, 23.074], [9.023, 4.466, 23.08], [0.274, 0.331, 22.783], [0.279, 7.056, 24.176], [7.27, 7.948, 20.368], [7.19, 2.498, 15.861], [7.277, 5.582, 22.796], [8.998, 0.174, 19.252], [7.277, 0.332, 22.79], [5.528, 5.912, 24.607], [0.258, 3.053, 22.592], [3.775, 1.803, 24.175], [9.752, 1.394, 17.646], [2.024, 0.663, 24.593], [0.283, 6.748, 18.717], [5.523, 3.1, 24.56], [9.092, 6.944, 20.666], [2.034, 8.356, 24.539], [3.793, 8.305, 22.587], [0.27, 1.804, 24.175], [9.218, 1.734, 20.49], [3.784, 7.058, 24.175], [2.528, 1.489, 13.86], [9.03, 8.353, 24.553], [7.448, 4.042, 18.84], [2.03, 5.916, 24.599], [2.018, 3.103, 24.542], [5.529, 9.718, 23.071], [0.292, 8.199, 20.444], [9.026, 0.658, 24.6], [3.778, 0.332, 22.781], [5.534, 8.354, 24.55], [7.174, 2.928, 20.469], [5.666, 0.106, 19.101], [5.529, 4.467, 23.083], [3.833, 9.673, 19.086], [3.738, 3.101, 20.434], [2.027, 4.283, 21.018], [9.084, 5.485, 19.134], [5.52, 0.658, 24.598], [9.04, 9.486, 20.959], [2.013, 6.903, 20.754], [7.273, 1.804, 24.182], [5.606, 9.496, 20.919], [9.025, 9.717, 23.073], [3.984, 2.814, 15.55], [9.032, 5.91, 24.604], [3.783, 3.054, 22.594], [0.035, 9.468, 18.842], [3.781, 5.58, 22.79], [1.963, 5.6, 19.274], [5.254, 1.765, 20.157], [5.574, 4.132, 20.976], [3.556, 4.37, 18.914], [9.016, 3.101, 24.558], [7.271, 3.051, 22.597], [2.027, 9.722, 23.067], [7.608, 6.768, 18.661], [0.275, 5.579, 22.79], [3.656, 8.215, 20.469], [7.357, 9.437, 18.937], [0.392, 2.895, 20.528], [8.943, 4.246, 20.904], [0.388, 4.213, 19.055], [5.11, 10.445, 17.103], [3.68, 8.876, 17.217], [5.396, 7.082, 20.115], [0.273, 8.303, 22.59], [7.281, 7.058, 24.182], [8.275, 2.806, 17.379], [7.283, 8.302, 22.592], [8.235, 1.667, 10.516], [5.474, 5.845, 18.126], [2.058, 9.64, 16.489], [6.276, 8.46, 14.862], [7.292, 7.316, 11.346], [2.046, 1.948, 19.905], [1.604, 1.414, 17.346], [10.462, 4.167, 10.852], [0.127, 8.263, 16.758], [1.962, 9.394, 21.003], [0.375, 0.124, 13.037], [9.196, 4.55, 17.048], [0.919, 5.244, 12.464], [5.519, 1.335, 15.119], [9.904, 4.354, 14.804], [4.772, 7.609, 16.162]]}, "structure_after_r2SCAN": {"cell_angstrom": [10.5, 10.5, 30.0], "elements": "O O O O O O Si Si Si O O O Si O Si Si Si Si O O O O O Si O O O Si O O Si O O O Si O O O Si O O Si O O O O O Si Si O Si O O O O O Si O O Si O Si O Si Si Si O O Si O O O O Hf Hf O Hf Hf O O Hf O O O Hf O O O O O O O Hf O Hf O O O O O Hf Hf O O O Hf Hf Hf O Hf O Hf O O O Hf O Hf O O O O O Hf O O O O O Hf O O Hf O Hf O O O Hf O O Hf Hf O O Pb O Pb Sr O Pb Pb Sr O O O O Pb Pb O", "tags": "1100110000001101000110000111010110110110110000010000101110000101010101111222211212222121212221212122212221121111211212122121111222121111111122121111111111111111", "positions_angstrom": [[10.422, 6.697, 14.812], [3.216, 5.35, 10.911], [2.245, 6.961, 6.18], [9.739, 0.756, 5.393], [0.985, 10.045, 9.775], [6.15, 10.328, 10.705], [4.377, 3.445, 6.961], [8.325, 4.834, 6.742], [2.793, 5.748, 7.108], [3.972, 4.904, 6.329], [1.731, 2.239, 9.032], [9.006, 8.667, 5.721], [2.037, 0.446, 12.778], [2.934, 9.58, 12.63], [6.05, 4.673, 8.97], [7.313, 0.718, 11.426], [5.438, 9.182, 6.798], [8.047, 7.608, 6.518], [8.058, 1.578, 7.164], [2.018, 1.28, 11.38], [3.825, 7.888, 10.7], [2.16, 9.079, 7.931], [0.265, 2.458, 6.97], [9.608, 6.411, 8.753], [4.755, 3.789, 8.522], [6.859, 3.949, 10.141], [5.325, 8.233, 12.802], [9.64, 9.673, 13.013], [3.973, 8.956, 6.122], [7.915, 6.86, 13.75], [6.451, 1.424, 7.042], [6.639, 2.042, 12.155], [3.118, 4.161, 13.335], [10.213, 9.863, 7.6], [9.382, 7.468, 13.909], [8.657, 3.916, 12.033], [1.187, 9.284, 5.523], [5.52, 6.059, 9.688], [2.783, 3.043, 14.529], [9.506, 5.06, 7.854], [9.302, 6.1, 10.265], [2.56, 5.418, 12.471], [5.422, 9.258, 8.441], [1.712, 4.614, 7.58], [3.032, 2.526, 6.848], [6.487, 8.022, 6.391], [5.645, 2.652, 6.33], [3.907, 6.457, 9.945], [9.346, 2.083, 6.304], [3.34, 6.514, 8.421], [2.411, 8.58, 6.395], [6.914, 4.845, 7.588], [8.269, 10.279, 12.339], [8.411, 7.38, 8.127], [9.782, 8.149, 12.394], [9.331, 9.089, 14.527], [2.078, 0.82, 9.852], [0.404, 7.352, 8.524], [8.251, 6.157, 5.805], [1.647, 2.975, 7.602], [6.047, 0.08, 6.238], [3.785, 8.19, 12.357], [5.942, 1.275, 8.575], [7.627, 3.032, 11.237], [10.173, 9.781, 5.979], [5.208, 0.068, 9.377], [8.738, 3.546, 5.82], [3.641, 0.394, 9.577], [0.667, 8.96, 8.544], [1.442, 3.385, 15.349], [3.014, 6.9, 12.996], [3.049, 7.396, 18.302], [7.262, 1.643, 18.671], [1.959, 4.649, 22.933], [8.956, 4.643, 22.939], [0.207, 0.508, 22.642], [0.212, 7.232, 24.035], [7.213, 8.124, 20.241], [7.207, 2.545, 15.703], [7.21, 5.758, 22.655], [8.94, 0.33, 19.124], [7.21, 0.509, 22.648], [5.461, 6.089, 24.466], [0.191, 3.229, 22.451], [3.708, 1.98, 24.034], [9.724, 1.572, 17.539], [1.957, 0.84, 24.452], [0.213, 6.915, 18.624], [5.456, 3.277, 24.419], [9.021, 7.104, 20.554], [1.967, 8.532, 24.398], [3.726, 8.482, 22.446], [0.203, 1.981, 24.034], [9.16, 1.888, 20.362], [3.717, 7.235, 24.034], [2.565, 1.511, 13.84], [8.962, 8.53, 24.412], [7.402, 4.204, 18.695], [1.963, 6.093, 24.458], [1.95, 3.279, 24.401], [5.462, 9.894, 22.93], [0.238, 8.369, 20.323], [8.958, 0.834, 24.459], [3.711, 0.509, 22.64], [5.467, 8.531, 24.409], [7.094, 3.098, 20.331], [5.611, 0.26, 18.956], [5.462, 4.644, 22.942], [3.777, 9.837, 18.914], [3.662, 3.259, 20.304], [1.952, 4.45, 20.873], [9.021, 5.658, 19.04], [5.453, 0.834, 24.457], [8.974, 9.648, 20.811], [1.962, 7.071, 20.629], [7.206, 1.981, 24.041], [5.554, 9.685, 20.76], [8.958, 9.894, 22.932], [4.055, 2.86, 15.484], [8.965, 6.087, 24.463], [3.716, 3.23, 22.453], [-0.004, 9.646, 18.703], [3.714, 5.756, 22.65], [1.896, 5.761, 19.155], [5.158, 1.94, 19.949], [5.503, 4.294, 20.813], [3.469, 4.519, 18.773], [8.949, 3.278, 24.417], [7.204, 3.227, 22.456], [1.96, 9.898, 22.926], [7.548, 6.929, 18.534], [0.208, 5.755, 22.649], [3.584, 8.392, 20.335], [7.309, 9.593, 18.787], [0.306, 3.073, 20.401], [8.872, 4.407, 20.764], [0.313, 4.382, 18.912], [5.133, 10.52, 16.929], [3.658, 8.985, 17.07], [5.333, 7.256, 19.998], [0.206, 8.48, 22.449], [7.214, 7.234, 24.041], [8.222, 2.937, 17.252], [7.216, 8.479, 22.451], [8.249, 1.673, 10.464], [5.423, 5.945, 18.066], [2.067, 9.729, 16.292], [6.346, 8.528, 14.886], [7.304, 7.085, 11.485], [1.954, 2.109, 19.768], [1.564, 1.501, 17.333], [10.522, 4.176, 10.846], [0.178, 8.356, 16.688], [1.901, 9.568, 20.844], [0.443, 0.086, 13.001], [9.146, 4.672, 16.879], [0.965, 5.314, 12.39], [5.542, 1.359, 15.001], [9.95, 4.41, 14.782], [4.739, 7.706, 15.998]]}, "run_times": ["melt and quench of 2 cells with the learned potential PET-MAD, 64 runs (160 atoms): 2,044 to 4,398 s each on 4 vCPUs (AMD EPYC, Intel Xeon).", "r²SCAN relaxation, 128 runs (160 atoms): 132 to 1,260 s each on 16 vCPUs (AMD EPYC, Intel Xeon).", "HSE06 single point, 4 runs (160 atoms): 402 to 963 s each on 16 vCPUs (AMD EPYC, Intel Xeon)."]}